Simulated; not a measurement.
{"formula": "Rb2Ag4S3", "space_group": "C2/m", "property": "point defect", "of": {"defect": "V on Ag's site", "site": ["Ag", "4i", 0.4813, 0, 0.8688]}, "method": {"name": "HSE06 supercell at one k-point, with the atoms held where r²SCAN left them after a search in PBEsol, and corrected for its size", "program": "VASP 6.6.1, with our DFT code for the band gap and the permittivities, and pydefect 0.10.1 for the correction", "known_error": "Twelve levels of V to Ni in five semiconductors, none an oxide or halide, lay 0.2 eV too near the valence band on average and up to 0.75."}, "notes": ["Only the nearest neighbours are listed, so longer bonds may be left out.", "The remaining notes are on the crystal's structure and ground state.", "r²SCAN puts Cu's and Ag's filled d levels too high, so such a compound's gap is typically 0.6 to 1.1 eV too narrow, and can close."], "caution": "Some of these results are doubtful; see the notes after them.", "values": {"host_band_gap_eV": 0.94, "stable_charges": null, "transition_levels": [{"charges": "+2/+1", "above_valence_band_eV": null, "below_conduction_band_eV": null}, {"charges": "+1/0", "above_valence_band_eV": null, "below_conduction_band_eV": null}]}, "structure": {"cell": {"a": 18.093, "b": 4.3, "c": 11.851, "beta": 108.39}, "sites": [["Rb", "4i", 0.1688, 0, 0.3407], ["Rb", "4i", 0.3113, 0, 0.1581], ["Ag", "4i", 0.0841, 0, 0.5833], ["Ag", "4i", 0.0873, 0, 0.0079], ["Ag", "4i", 0.4813, 0, 0.8688], ["Ag", "4i", 0.4882, 0, 0.6258], ["S", "4i", 0.0324, 0, 0.7742], ["S", "4i", 0.347, 0, 0.8929], ["S", "4i", 0.3614, 0, 0.4596]], "relaxed_in": "r²SCAN", "starting_structure": "a calculated one from the Materials Project"}, "ground_state": {"method": "r²SCAN", "program": "our DFT code", "energy_above_hull_meV_per_atom": 1, "magnetic_order": "none"}, "notes_on_the_results": {"notes": ["Charges from +4 to +2 were calculated, in a supercell of 54 atoms whose images lie 11.1 Å apart. There, at one mean-value k-point, away from Γ, VASP relaxed 19 defect structures with PBEsol, and then, with r²SCAN, the best at each charge that the defect held. A relaxation stops, often at its first step in the second functional, once it is predicted to gain under 4 meV more in the first or 8 meV in the second, and that gain is counted. One that runs out of steps may have up to 50 meV left. The size correction (after Kumagai and Oba) uses a static permittivity of 8 to 22 by axis, from our DFT code's perturbation theory with r²SCAN. That functional gives this crystal a direct gap of only 0.44 eV, so the permittivity is a rough one, from a coarse k-mesh that avoids the points of high symmetry. Of two sites it is on the one that is lowest at a charge of +4, by 0.24 eV in PBEsol. Its other charges were started only there, and on another site its levels may differ. Of the four sites that Ag has, only three were calculated.", "VASP then ran HSE06 on two of the defect's structures and on the perfect cell, with the atoms held. Those are the states that were stable in r²SCAN or might become so, with any other spin that lay lowest in PBEsol but that neither of the two could hold, and the hybrid hasn't tested any other charge. The valence-band top is the perfect cell's highest level, moved by r²SCAN's step from its k-point to the true top, and the gap of 0.9 eV is HSE06's by our DFT code.", "As the Fermi level rises through the gap, the defect's charge seems to go from +2 to +1, then 0. (+2/+1) isn't settled: at a charge of +1, a further electron may well be held like the one before it, but this method can't show by how much. (+1/0) isn't settled: at a charge of +1, a further electron may well be held like the one before it, but this method can't show by how much. It isn't known whether the defect can turn negative.", "Counting from the valence-band top, the study from r²SCAN's energies, in the same gap, has (+3/+2) at 0.01 eV; (+2/+1) not settled; (+1/0) not settled. Not all of that study's levels are settled.", "At a charge of +2, with two unpaired electrons and 95% of the atoms' spin on one V, it has 4 S at 2.35 to 2.40 Å and 3 Ag at 2.99 to 3.02 Å, where Ag had 3 S at 2.53 to 2.72 Å and 6 Ag at 2.92 to 3.07 Å (of which 3 Ag are now 3.14 to 3.45 Å away), and lies 0.6 Å off the site, and 2 S atoms have moved 0.7 Å towards the defect's site.", "It didn't settle on every site, so a lower one may have been missed. Where V has a partly filled d or f shell, its levels are less sure, since its structures and spins come from semilocal functionals, and a hybrid too can misplace such a shell."]}, "run_times": {"this_property": ["Our DFT code, r²SCAN single point (18 atoms, 24 k-points): 15 s on 4 vCPUs (AMD EPYC).", "Our DFT code, HSE06 single point, 2 runs (18 atoms, 60 k-points): 3.3 to 4.1 min each on 32 vCPUs (AMD EPYC).", "Our DFT code, r²SCAN single point with band energies (18 atoms, 60 k-points, bands at 4 k-points): 25 s on 4 vCPUs (AMD EPYC).", "Our DFT code, r²SCAN DFPT permittivity and Born charges with their ground state (18 atoms, 25 k-points): 4.7 min on 16 vCPUs (AMD EPYC).", "Our DFT code, r²SCAN DFPT Γ-point phonons with their ground state (18 atoms, 25 k-points): 23 min on 16 vCPUs (AMD EPYC).", "pydefect, finite-size charge corrections, 24 runs: 2 to 4 s each on 4 vCPUs, summing to 63 s.", "Its runs, timed or not, include those on the perfect crystal, and the semilocal search for the defect's structures."]}}